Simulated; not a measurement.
{"reaction": "[Hf(NCO)4]2 → 2 Hf(NCO)4", "what": "Splitting the dimer of tetrakis(isocyanato)hafnium, in the gas", "ligands": {"NCO": "isocyanato"}, "about": "Each species is calculated as one uncharged molecule in vacuum, in its lowest form found, whatever its form in a real solid, liquid or vapour. Molecules are chosen to fill series, and some have never been made.", "series": ["Splitting the dimer of M(NCO)4, in the gas", "Splitting the dimer of HfZ4, in the gas"], "method": {"program": "The DFT code, in Gaussian basis sets, with all electrons and scalar relativity (X2C).", "structures": "Shapes, conformers and spins were searched with the learned potential OrbMol-v2. The lowest few of each spin were then relaxed in PBE0-D3(BJ), which also gave the harmonic vibrations. That used x2c-TZVPPall on C and H, and the energies' basis on other atoms.", "energies": "Single points on those structures, each with a search for lower electronic states, in x2c-TZVPPall (quadruple zeta from K on) with added diffuse functions, and with no counterpoise correction. Open shells are unrestricted, and so is a singlet where that lowers it. Each species has the spin that is lowest in ωB97M-V, which is the main method. ωB97M(2) is a double hybrid.", "thermal_terms": "An ideal gas at 1 bar, of rigid rotors with PBE0-D3(BJ)'s unscaled harmonic vibrations. The entropy of modes under about 100 cm⁻¹ is damped by Grimme's formula. Only one conformer counts, so entropies and free energies of floppy molecules are rough. All the methods share these terms, and the spin–orbit shift.", "charges_and_bond_orders": "Intrinsic charges and spin populations come from the DFT code's own form of intrinsic atomic orbitals, and bond orders are Wiberg–Mayer indices in similar orbitals.", "spin_orbit_coupling": "Its shift is that of self-consistent two-component PBE0, in a triple-zeta basis with spin–orbit core potentials on heavy atoms. A light degenerate radical has its first-order lowering instead, and a free F, Cl or Br atom has its hydride's shift plus that lowering (an atom's from the DFT code's built-in PBE atom)."}, "check_against_measurements": "This reaction counts as unchecked, as the check had too few cases like it. On 20 measured enthalpies of splitting dimers (halides of Li, Na, K, Al, Ga, In, Sn and Fe, and Al2Me6), ωB97M-V is off by a mean of 5 kJ/mol (3.1%), and passes the marks that were set beforehand.", "check_of_the_search": "Of 139 random reactions that were searched again, with 2.5 times the effort and other random starts, 0 of 263 species and 2 of 32 saddles came out over 4 kJ/mol lower. The largest fall in a barrier was 41 kJ/mol (13%). The reaction enthalpies moved by a mean of 0.1 kJ/mol (0.04%). That leaves out 1 whose repeat hadn't ended.", "products_less_reactants": {"enthalpy_at_298_K_kJ_per_mol": {"ωB97M-V": 100.0, "PBE0-D3(BJ)": 87.8, "r²SCAN-D4": 86.6, "ωB97M(2)": 114.4}, "agreement": "The 4 values agree on its sign. They span 28 kJ/mol, or 28% of ωB97M-V's.", "its_parts_kJ_per_mol": {"ωB97M-V electronic energy": 105.7, "spin–orbit shift": -0.4, "PBE0-D3(BJ) zero-point energy": -4.4, "heating to 298 K": -0.9}, "PBE0-D3(BJ)_entropy_at_298_K_J_per_mol_K": 170, "ωB97M-V_Gibbs_energy_at_1_bar_kJ_per_mol": {"298 K": 49, "500 K": 12, "700 K": -24}, "D3(BJ)_dispersion's_part_of_PBE0's_value_kJ_per_mol": 30.2}, "ceilings_on_the_rate": {"method": "A rough ceiling, as no path was searched: the equilibrium constant, times the rate at which the two products would rejoin if every collision of hard spheres 5 Å across did so, and at most kT/h. A barrier to rejoining, a change of spin or the need to line up makes the real rate lower, perhaps by powers of ten. It's the forward rate alone, in the high-pressure limit, so a small molecule at a reactor's pressure can be far slower, and a surface far faster. The rates aren't checked against measurements, and an error of 10 kJ/mol changes one 8-fold at 300 °C. The methods share their entropies, whose error can be tenfold too, and isn't in the spread.", "200 °C": {"log10_of_the_rate_per_s": {"ωB97M-V": 7.3, "PBE0-D3(BJ)": 8.6, "r²SCAN-D4": 8.7, "ωB97M(2)": 5.7}, "spread_across_methods_in_powers_of_ten": 3.1, "in_ωB97M-V": {"set_by": "the products' parting", "ΔH_kJ_per_mol": 98, "log10_of_the_prefactor_of_exp(−ΔH/RT)_per_s": 18.0}}, "300 °C": {"log10_of_the_rate_per_s": {"ωB97M-V": 9.2, "PBE0-D3(BJ)": 10.3, "r²SCAN-D4": 10.4, "ωB97M(2)": 7.9}, "spread_across_methods_in_powers_of_ten": 2.5, "in_ωB97M-V": {"set_by": "the products' parting", "ΔH_kJ_per_mol": 96, "log10_of_the_prefactor_of_exp(−ΔH/RT)_per_s": 18.0}}, "400 °C": {"log10_of_the_rate_per_s": {"ωB97M-V": 10.6, "PBE0-D3(BJ)": 11.5, "r²SCAN-D4": 11.6, "ωB97M(2)": 9.5}, "spread_across_methods_in_powers_of_ten": 2.2, "in_ωB97M-V": {"set_by": "the products' parting", "ΔH_kJ_per_mol": 94, "log10_of_the_prefactor_of_exp(−ΔH/RT)_per_s": 17.9}}}, "species": [{"species": "[Hf(NCO)4]2", "name": "tetrakis(isocyanato)hafnium dimer", "formula": "C8Hf2N8O8", "spin": "singlet", "starts_relaxed": {"by the learned potential": 88, "by DFT, until clearly higher": 7}, "in_PBE0-D3(BJ)": {"bonds_to_the_centre": [{"ligand": "NCO", "count": 4, "distances_Å": {"Hf–N": 2.003}, "bond_order": 0.9, "relaxed_force_constant_N_per_m": 324, "ligand's_intrinsic_charge_e": -0.38}, {"ligand": "NCO", "count": 2, "binds": "bridging", "distances_Å": {"Hf–N": [2.191, 2.289]}, "sum_of_those_bonds'_orders": 0.87, "ligand's_intrinsic_charge_e": -0.38}, {"ligand": "NCO", "count": 2, "distances_Å": {"Hf–N": 2.025}, "bond_order": 0.85, "relaxed_force_constant_N_per_m": 304, "ligand's_intrinsic_charge_e": -0.4}], "angles_degrees": {"N–Hf–N": [71, 88, 89, 92, 100, 102, 112, 119, 125, 159]}, "distance_between_the_centres_Å": 3.641, "bond_order_between_the_centres": 0.02, "centre's_charge_e": {"intrinsic": 1.55, "Bader": 2.66}, "dipole_moment_D": 0.05, "highest_filled_level_eV": -9.01, "orbital_gap_eV": 6.29, "zero_point_energy_kJ_per_mol": 283.9, "entropy_at_298_K_J_per_mol_K": 841, "strongest_harmonic_infrared_bands_[cm⁻¹,km/mol]": [[367, 319], [730, 292], [1466, 551], [2339, 12475], [2372, 2747]], "atoms_Å": "Hf 0.000 0.000 0.000; O 3.857 1.971 0.545; C 2.845 1.427 0.383; N 1.798 0.857 0.212; O -2.506 2.150 -2.863; C -1.826 1.555 -2.134; N -1.119 0.935 -1.383; O 1.592 -0.708 -3.752; C 1.202 -1.052 -2.724; N 0.785 -1.400 -1.632; O -2.043 1.359 3.640; C -1.503 0.976 2.684; N -0.944 0.583 1.694; Hf 0.649 -3.465 -0.912; O 3.656 -5.019 1.846; C 2.849 -4.586 1.133; N 2.012 -4.130 0.398; O -2.923 -5.982 -0.973; C -1.991 -5.290 -0.927; N -1.029 -4.569 -0.875; O -1.355 -2.782 2.642; C -0.829 -2.430 1.679; N -0.271 -2.073 0.655; O 2.353 -4.845 -4.715; C 1.904 -4.457 -3.715; N 1.441 -4.058 -2.679"}}, {"species": "Hf(NCO)4", "name": "tetrakis(isocyanato)hafnium", "formula": "C4HfN4O4", "spin": "singlet", "starts_relaxed": {"by the learned potential": 32, "by DFT, until clearly higher": 1}, "in_PBE0-D3(BJ)": {"bonds_to_the_centre": [{"ligand": "NCO", "count": 4, "distances_Å": {"Hf–N": 2.006}, "bond_order": 0.88, "relaxed_force_constant_N_per_m": 334, "ligand's_intrinsic_charge_e": -0.4}], "angles_degrees": {"N–Hf–N": [109]}, "centre's_charge_e": {"intrinsic": 1.6, "Bader": 2.65}, "dipole_moment_D": 0.0, "highest_filled_level_eV": -9.08, "orbital_gap_eV": 6.93, "zero_point_energy_kJ_per_mol": 139.8, "entropy_at_298_K_J_per_mol_K": 506, "strongest_harmonic_infrared_bands_[cm⁻¹,km/mol]": [[172, 17], [402, 471], [655, 221], [1469, 498], [2337, 8965]], "atoms_Å": "Hf 0.000 0.000 0.000; O -4.275 -0.903 0.107; C -3.139 -0.664 0.079; N -1.962 -0.416 0.049; O 1.929 -1.641 3.562; C 1.416 -1.204 2.617; N 0.884 -0.751 1.636; O 1.781 -1.790 -3.567; C 1.308 -1.315 -2.620; N 0.816 -0.821 -1.638; O 0.565 4.333 -0.103; C 0.416 3.182 -0.076; N 0.262 1.988 -0.048"}}], "notes_on_the_results": {"remarks": ["The dimer is bridged by 2 NCO."]}, "run_times": ["search over shapes, conformers and spins, with the learned potential OrbMol-v2, 2 runs (13 to 26 atoms): 55 to 917 s each on 4 vCPUs (AMD EPYC).", "PBE0-D3(BJ) relaxations and vibrations, in the DFT code (26 atoms): 2,781 s on 16 vCPUs (AMD EPYC).", "single points in four functionals, with PBE0's charges and bond orders, in the DFT code (26 atoms): 394 s on 16 vCPUs (AMD EPYC).", "PBE0-D3(BJ) relaxations and vibrations, in the DFT code (13 atoms): 503 s on 8 vCPUs (AMD EPYC).", "single points in four functionals, with PBE0's charges and bond orders, in the DFT code (13 atoms): 157 s on 8 vCPUs (AMD EPYC).", "PBE0 single points without and with spin–orbit coupling, in the DFT code (26 atoms): 48 s on 16 vCPUs (AMD EPYC).", "PBE0 single points without and with spin–orbit coupling, in the DFT code (13 atoms): 19 s on 8 vCPUs (AMD EPYC)."]}